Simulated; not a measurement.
{"step": "CHNH* → CH* + NH*", "face": "Rh(111)", "about": "Part of a network of reactions for the thermal atomic layer deposition of Rh on itself. The slab was cut from the crystal at rev-vdW-DF2's lattice (a = 3.811 Å), and is 6.6 Å thick, with its lowest 50% of atoms held. In rev-vdW-DF2's tests of this slab with Cl, CO and an adatom, a finer k-mesh than the energies' moved an energy of adsorption by up to 0.01 eV (0.6%), a wider cell (where the site was the same) by 0.04 eV (2.1%), and more held layers by 0.06 eV (3.0%), where the percentages are of those energies' mean size. The clean slab has no moment in rev-vdW-DF2, but r²SCAN+rVV10 has a magnetic state that is 3 meV an atom lower, which isn't used.", "method": "Plane-wave PAW DFT in our DFT code. rev-vdW-DF2 made the structures and vibrations, from starts that learned potentials proposed, and r²SCAN+rVV10, optB88-vdW and RPBE are single points on those structures. optB88-vdW is close kin to rev-vdW-DF2, so their agreement shows little, and RPBE has no dispersion, so it binds large fragments too weakly. A star marks what is adsorbed. Each fragment is alone in its cell on a clean face, where a film that grows is crowded and rough. Energies are electronic, with no zero-point energy unless they say so. The slab is Rh64, with its lowest 32 atoms held, in a cell of 1.01 nm² by 22.5 Å, with a dipole correction. Its k-mesh is 2×2 shifted for structures and 3×3 shifted for energies, which are extrapolated from a Gaussian smearing of 0.2 eV. Each energy had a search for lower electronic states. rev-vdW-DF2's also tested for a magnet, and the other methods have spin only where it found one. Wavenumbers are with the slab held still, so by the reduced mass the stretch of a bond to one of its atoms is too low, by up to about half where that atom is much the lighter. Reactants and products are each at their lowest found, and apart, from runs that aren't among those timed here. Atoms count as bonded within 1.22 times the sum of their covalent radii plus 0.1 Å, and hollows of different stacking aren't told apart.", "search": "The learned potential PET-MAD began 18 scans and 40 guesses with the bonds half made, and refined the lowest, which it also tried at 24 other places. Another learned potential climbed from 32 copies of the lowest tops. DFT tried 2 of the lowest paths, and a lower one may exist. Moves between sites and conformers are taken to be faster than the step. One calculator jumped between all these structures, which is the likely cause of any warning on its trajectory's energy.", "known_errors": ["Against 15 barriers of small molecules on Ru, Rh, Ir and NiAl, derived from measurements (three are those of functionals that match molecular beams, one of them RPBE), the mean absolute error was 0.41 eV (46% of the mean size) in rev-vdW-DF2, 0.50 (55%) in r²SCAN+rVV10, 0.35 (39%) in optB88-vdW and 0.16 (18%) in RPBE. On average rev-vdW-DF2 put the 7 from the gas 0.56 eV (77%) too low, the 5 splittings on the surface 0.29 eV (31%) too low and the 3 recombinations 0.28 eV (22%) too high. In rev-vdW-DF2, 29 differences between them of over 0.2 eV (0.87 on average) were 58% off, and 86% had the right sign. So rev-vdW-DF2 missed our pass mark (0.2 eV and 25%, with differences under 50% off and 85% right in sign). RPBE met it. Trends between faces are barely tested. No measured case had a halogen, a precursor or a large ligand, or was on Mo or a silicide.", "A random 162 steps were searched again on PET-MAD alone, about three times as hard and from another seed. In rev-vdW-DF2 its top was over 0.1 eV lower (about 14% of a typical barrier) in 24, and that much higher in 11. Only 10 of the lower ones were converged saddles that lead to the products, and those were at most 0.5 eV lower.", "As a test of the program alone, VASP made r²SCAN+rVV10 single points on the same structures for 1099 steps of smaller fragments without spin. Its barriers differed from our DFT code's by a mean 0.004 eV (0.6% of their mean size), and by at most 0.03."], "outcome": "The top is a saddle that was converged on DFT's forces, with a negative curvature along its mode. DFT relaxations from its two sides gave the structures before and after it. Those could stop at 0.05 eV/Å, so either may be a shelf and no true minimum.", "top_above_the_reactants_eV": {"rev-vdW-DF2": 1.01, "r²SCAN+rVV10": 1.02, "optB88-vdW": 1.08, "RPBE": 1.09, "range": "0.08 eV, 8% of their mean size (0.07 eV without RPBE)"}, "reaction_energy_eV": {"rev-vdW-DF2": -0.61, "r²SCAN+rVV10": -0.7, "optB88-vdW": -0.59, "RPBE": -0.57, "range": "0.13 eV, 21% of their mean size (0.11 eV without RPBE)", "signs": "agree"}, "rates": {"about": "By transition-state theory, at kT/h over the highest in free energy of the top and the two sides, with no tunnelling, diffusion or count of equivalent paths. Where two fragments meet, a constant is per site, and is to be multiplied by both coverages. The adsorbate's atoms vibrate harmonically on a rigid slab, with imaginary modes and those under 50 cm⁻¹ raised to that, which understates the entropy of what is loosely bound.", "°C": [200, 300, 400], "forward": {"rev-vdW-DF2_zero_point_change_to_the_top_eV": -0.08, "rev-vdW-DF2_prefactor_over_the_top_at_300_°C_per_s": "6.4e+12", "log10_rate_constant_per_s": {"rev-vdW-DF2": [2.8, 4.6, 5.8], "r²SCAN+rVV10": [2.7, 4.5, 5.8], "optB88-vdW": [2.1, 4.0, 5.4], "RPBE": [1.9, 3.9, 5.2], "range": [0.9, 0.7, 0.6], "range_without_RPBE": [0.7, 0.6, 0.4]}}, "backward": {"rev-vdW-DF2_zero_point_change_to_the_top_eV": -0.01, "rev-vdW-DF2_prefactor_over_the_top_at_300_°C_per_s": "1.1e+13", "log10_rate_constant_per_s": {"rev-vdW-DF2": [-4.2, -1.2, 1.0], "r²SCAN+rVV10": [-5.2, -2.0, 0.3], "optB88-vdW": [-4.6, -1.5, 0.7], "RPBE": [-4.7, -1.5, 0.6], "range": [1.0, 0.8, 0.7], "range_without_RPBE": [1.0, 0.8, 0.7]}}}, "in_rev-vdW-DF2": {"apart": {"CHNH*": "C to 2 Rh; N to 2 Rh", "CH*": "C to 3 Rh", "NH*": "N to 3 Rh"}, "along_the_path": {"before": {"eV_against_the_top_on_the_structures_mesh": -0.98, "parting_C1–N3_Å": 1.35, "bonded": "C to 2 Rh; N to 2 Rh"}, "top": {"eV_against_the_top_on_the_structures_mesh": 0.0, "parting_C1–N3_Å": 1.77, "bonded": "C to 3 Rh; N to 3 Rh"}, "after": {"eV_against_the_top_on_the_structures_mesh": -0.37, "parting_C1–N3_Å": 2.29, "bonded": "C to 3 Rh; N to 3 Rh"}}, "at_the_top": {"bonds_to_the_slab_Å": {"C1–Rh(s)": [1.98, 2.05, 2.05], "N3–Rh(s)": [2.01, 2.08, 2.09]}, "own_bonds_Å": {"C1–H2": 1.1, "C1–N3": 1.77, "N3–H4": 1.03}, "bader_charge_e": -0.59, "bader_charges_e": {"C1": -0.21, "H2": 0.09, "N3": -0.86, "H4": 0.4}, "work_function_eV": {"clean": 5.43, "with_it": 4.84}, "d_band_centre_of_the_bonded_atoms_when_clean_eV": -1.77, "largest_move_of_a_slab_atom_Å": 0.18, "wavenumbers_cm-1": "437i 298 341 351 488 542 711 755 912 1006 2986 3353", "structure_Å": "C1 0.00 0.00 1.33; H2 0.00 0.22 2.41; N3 -0.02 -1.77 1.37; H4 -0.03 -1.97 2.38; Rh(s) -1.44 -0.87 0.15; Rh(s) 1.42 -0.88 0.15; Rh(s) -0.01 1.51 0.05; Rh(s) 0.00 -3.28 0.04"}}, "run_times": ["a search for a fragment's poses with the learned potential PET-MAD (68 atoms): 174 s on 16 vCPUs (AMD EPYC).", "a search for a step's saddles with the learned potential PET-MAD (68 atoms): 449 s on 16 vCPUs (AMD EPYC).", "rev-vdW-DF2 search for a saddle and its ends in our DFT code, with the learned potential PET-MAD choosing the steps (68 atoms): 527 s on 16 vCPUs (AMD EPYC).", "rev-vdW-DF2 relaxation of a slab in our DFT code (64 atoms): 27 s on 16 vCPUs (AMD EPYC).", "rev-vdW-DF2 single point on a slab in our DFT code, with a search for lower electronic states, 3 runs (64 to 68 atoms): 21 to 360 s each on 16 vCPUs (AMD EPYC).", "r²SCAN+rVV10 single point on a slab in our DFT code, with a search for lower electronic states, 2 runs (64 to 68 atoms): 103 to 167 s each on 16 vCPUs (AMD EPYC).", "optB88-vdW single point on a slab in our DFT code, with a search for lower electronic states, 2 runs (64 to 68 atoms): 43 to 64 s each on 16 vCPUs (AMD EPYC).", "RPBE single point on a slab in our DFT code, with a search for lower electronic states, 2 runs (64 to 68 atoms): 26 to 50 s each on 16 vCPUs (AMD EPYC).", "searches for saddles and their ends with a learned potential, and not DFT (68 atoms): 10 s on one shared H100.", "rev-vdW-DF2 force constants of an adsorbate by finite differences in our DFT code (68 atoms): 333 s on 16 vCPUs (AMD EPYC)."]}